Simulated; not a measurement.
{"formula": "Nb3Mn2Al3", "space_group": "Immm", "property": "relaxed structure and formation energy", "method": {"name": "r²SCAN", "program": "dft", "known_error": "On magnetic metals in our tests, it missed measured formation enthalpies by 0.08 eV per atom and volumes by 2% on average. Its competing phases and elements may have used any of our builds. Put on one zero, their energies agreed within 0.13 meV per atom in nine of ten, but about one magnetic run in fifty ended in another state."}, "notes": ["A learned potential took the relaxation's first steps, and DFT finished it. No distortion of lower symmetry was looked for, except any that an order of spins or orbitals brings, so the crystal may be unstable against one.", "The hull is built from a list of measured and predicted phases of these elements, in the same method. Most of those were relaxed by a learned potential and then loosely by DFT, which in a few left the potential's cell as it was.", "In our tests the cohesive energies of 22 transition metals missed by 0.4 eV per atom on average, and a compound carries its elements' errors in proportion.", "The states at the Fermi level are averaged over about 0.1 eV.", "A label such as Nb1 counts that element's sites, in the structure's order.", "The formation energy is relative to bcc Nb, antiferromagnetic δ-Mn (lower in r²SCAN than its usual form) and fcc Al.", "Our list of phases has no other structure of this formula, so none was compared.", "r²SCAN can give a metal moments that are too large, or that the real one lacks, and can choose the wrong order."], "values": {"formation_energy_eV_per_atom": -0.256, "energy_above_hull_meV_per_atom": 66, "cohesive_energy_eV_per_atom": 4.82, "band_gap_eV": 0.0, "states_at_fermi_level_per_eV_per_atom": 0.51, "unenhanced_sommerfeld_coefficient_mJ_per_K2_per_mol_of_atoms": 1.2, "density_g_per_cm3": 6.13, "volume_Å3_per_atom": 15.91, "magnetic_order": "antiferromagnetic", "kind_of_order_is_decided_in_this_method": true, "net_moment_μB_per_formula_unit": 0.0, "dimensions_of_bonding": 3, "is_polar": false, "nearest_neighbours_Å": {"Mn–Al": 2.68, "Nb–Mn": 2.73, "Nb–Nb": 2.83, "Nb–Al": 2.85}, "neighbours": {"Nb1": "4 Nb at 2.83 Å and 8 Al (4 at 2.89 and 4 at 2.92 Å) [cuboctahedron]", "Nb2": "4 Mn (2 at 2.73 and 2 at 2.76 Å), 2 Nb at 2.83 Å and 6 Al (2 at 2.85 and 4 at 2.89 Å) [cuboctahedron]", "Mn": "4 Al at 2.68 Å, 4 Nb (2 at 2.73 and 2 at 2.76 Å) and 4 Mn at 2.89 Å [cuboctahedron]", "Al1": "8 Nb (4 at 2.85 and 4 at 2.89 Å) and 4 Al at 2.91 Å [cuboctahedron]", "Al2": "4 Mn at 2.68 Å, 6 Nb (4 at 2.89 and 2 at 2.92 Å) and 2 Al at 2.91 Å [cuboctahedron]"}, "lowest_mixture_of_other_formulas": [{"formula": "Nb2Al", "space_group": "P4_2/mnm", "share_of_atoms": 0.5, "formation_energy_eV_per_atom": -0.349, "structure_is_from": "the Materials Project"}, {"formula": "MnAl", "space_group": "P4/mmm", "share_of_atoms": 0.333, "formation_energy_eV_per_atom": -0.324, "structure_is_from": "the Materials Project"}, {"formula": "Mn2NbAl", "space_group": "Fm-3m", "share_of_atoms": 0.167, "formation_energy_eV_per_atom": -0.233, "structure_is_from": "the Materials Project"}], "energy_above_that_mixture_meV_per_atom": 66}, "structure": {"cell": {"a": 4.107, "b": 4.068, "c": 15.234}, "sites": [["Nb", "2a", 0, 0, 0], ["Nb", "4j", 0.5, 0, 0.3704], ["Mn", "4i", 0, 0, 0.249], ["Al", "2c", 0.5, 0.5, 0], ["Al", "4j", 0.5, 0, 0.1364]], "relaxed_in": "r²SCAN", "before_relaxation": {"source": "a calculated one from the Alexandria database", "space_group": "Immm", "cell": {"a": 4.12, "b": 4.181, "c": 14.146}, "sites": [["Nb", "2a", 0, 0, 0], ["Nb", "4j", 0.5, 0, 0.3575], ["Mn", "4i", 0, 0, 0.248], ["Al", "2c", 0.5, 0.5, 0], ["Al", "4j", 0.5, 0, 0.1441]]}}, "run_times": {"relaxation_and_ground_state": ["The learned potential PET-OMat, first guess at the structure, which DFT may not use (8 atoms): 9 s on 4 vCPUs (AMD EPYC).", "r²SCAN single point, 9 runs (8 atoms, spin-polarised): from 13 s (72 k-points) to 4.1 min (480 k-points, light settings) on 4 vCPUs (AMD EPYC), summing to 12 min.", "r²SCAN relaxation, 8 runs (spin-polarised): from 14 s (8 atoms, 320 k-points, 3 steps) to 89 s (32 atoms, 72 k-points, 9 steps) on 16 vCPUs (AMD EPYC), summing to 4.3 min.", "r²SCAN single point, 7 runs (8 atoms, spin-polarised, light settings): from 13 s to 25 s (both of those: 392 k-points) on 4 vCPUs (AMD EPYC), summing to 2.2 min.", "r²SCAN single point, 19 runs (spin-polarised): from 10 s (16 atoms, 196 k-points, light settings) to 68 s (32 atoms, 192 k-points) on 16 vCPUs, summing to 5.5 min.", "r²SCAN single point with band energies (16 atoms, 384 k-points, bands at 186 k-points, spin-polarised): 38 s on 16 vCPUs (AMD EPYC).", "Together these used 3.7 vCPU-hours."]}}